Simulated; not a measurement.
{"material": "amorphous SiO₂/largely crystalline HfO₂ with an oxide layer of 50% Ge and 50% Ti", "family": "dipole layers between amorphous silica and largely crystalline hafnia", "design": {"dopant": "Ge", "codopant": "Ti", "share": 50}, "added_cations_1e14_per_cm2": {"Ge": 3.63, "Ti": 3.63}, "method": "Learned potentials made this structure. NEP89 quenched the two films, and PET-MAD relaxed them, and then, with every mass set to 25 u, melted the middle of the stack at 5000 K, held it at 3200 K for 4.5 ps, cooled it to 1400 K in 9 ps and then to 100 K, and relaxed it. r²SCAN at 500 eV (PAW, Γ point, dipole correction) then relaxed it for up to 12 steps, towards 0.12 eV/Å. Atoms tagged 0 stayed where the potentials put them, and those tagged 2 moved as one body. The undoped stacks' and crystalline oxides' values were calculated beforehand in the DFT code, with the same PAW files. A threshold shift is the vacuum step of a blank, which is the same stack with a layer of HfO₂, less this stack's.", "check_against_measurements": "This method missed its check: for six elements, differences between mean shifts were 0.32 V off, where 0.25 was allowed and predicting no change gives 0.44. That supports a large change's direction, and not its size. The other quantities are unchecked. No measured shift was compared for Ge. Measured with Ti alone, in other stacks: about +0.25 V for 1 nm of its oxide (Maeng et al., Applied Physics Letters 96, 082905, 2010).", "limits": "There is no silicon channel, gate metal or fixed charge, and the layer was put at the interface by hand. The potentials have no explicit long-range electrostatics. PET-MAD's energies favour large dipoles more than r²SCAN's do, so it probably exaggerates differences between layers. The slab's free faces can set its gap. The melt's height is fixed by an assumed volume for each oxide, which the added thickness mostly repeats.", "note": "This is one small glass. Its step scatters from glass to glass by 0.6 to 1.2 V, depending on the layer, so only the mean of many is a prediction. A state's shares are as the DFT code divides it among the atoms, and another division would give other shares.", "zero_of_the_shifts": "The blank only adds HfO₂ to HfO₂, which should shift nothing, yet its vacuum step lies 0.26 ± 0.05 V from that of the stack with no layer, for an unknown cause. So the zero of these shifts is unsure by about that much, and those from the blank were mostly more negative than the measured ones. This layer's mean shift is negative from the blank and positive from the stack with no layer, so the calculation doesn't show which way it moves a threshold.", "threshold_shift_of_all_cells_V": {"mean": -0.12, "standard_error": 0.07, "cells": 124, "mean_from_the_stack_with_no_layer": 0.134}, "r2SCAN": {"vacuum_step_hafnia_less_silica_eV": -1.011, "slab_gap_eV": 3.325, "highest_filled_state_shares": {"O": 0.95, "Si": 0.0, "Hf": 0.04, "Ti": 0.0, "Ge": 0.0}, "lowest_empty_state_shares": {"O": 0.2, "Si": 0.0, "Hf": 0.02, "Ti": 0.78, "Ge": 0.0}, "threshold_shift_V": -0.256, "largest_force_left_eV_per_angstrom": 0.06, "dopants": {"Ge": {"effective_coordination_number": 3.97, "oxygen_bond_angstrom": 1.753, "share_of_its_oxygens_on_Si": 0.47, "share_of_its_oxygens_on_Hf": 0.2}, "Ti": {"effective_coordination_number": 3.93, "oxygen_bond_angstrom": 1.839, "share_of_its_oxygens_on_Si": 0.07, "share_of_its_oxygens_on_Hf": 0.6}}, "Si_O_Si_bridges": 44, "oxygens_on_one_Si": 8, "O_O_bonds": 0}, "structure_from_the_learned_potentials": {"cell_angstrom": [10.5, 10.5, 29.0], "elements": "O O Si O O O O O O Si Si O Si Si Si O O O Si O O O Si O O O Si Si O O Si O O O Si O Si O O Si O O O O O Si O Si O Si Si O O Si Si Si O O O O O Si O O O O Si Si O O O O Hf O O Hf Hf O O Hf O O O Hf O O O O O O O O O Hf O O O Hf Hf O O Hf O Hf O O Hf O Hf O Hf O O O Hf O Hf Hf O O O O O Hf Hf O Hf Hf Hf Hf O O O O O O Hf O O O O Hf O O O O Ti O Ti O Ti Ge O O Ti O O O Ge O O O O O O O Ge Ge", "tags": "011110111000001011111011111000010110111000100010011000110110111011010101211221211111222112112222112221111222212121111222221121121111112211222222111111111111111111111111", "positions_angstrom": [[4.499, 5.243, 8.067], [1.747, 2.1, 9.725], [5.871, 4.388, 12.81], [6.69, 8.487, 11.778], [1.28, 8.647, 9.742], [5.368, 9.921, 7.897], [6.112, 5.965, 12.543], [9.929, 10.408, 10.436], [0.051, 6.134, 10.082], [0.792, 3.009, 8.718], [7.914, 2.068, 6.443], [8.447, 5.785, 8.577], [2.76, 0.124, 5.703], [0.438, 2.083, 5.933], [9.067, 6.65, 9.717], [2.792, 8.955, 5.29], [1.778, 4.867, 11.692], [9.222, 8.213, 9.377], [0.279, 4.871, 11.069], [8.079, 6.47, 10.97], [1.384, 9.742, 13.72], [0.823, 3.657, 5.548], [2.718, 8.215, 10.332], [6.075, 1.279, 9.862], [10.34, 8.137, 11.85], [8.238, 1.818, 11.263], [1.699, 1.631, 11.294], [3.788, 9.513, 8.091], [1.086, 4.467, 7.999], [6.609, 2.054, 5.438], [2.963, 7.455, 6.12], [3.039, 6.71, 9.857], [4.731, 3.863, 5.813], [6.236, 3.467, 11.506], [4.311, 5.76, 9.59], [4.02, 1.155, 5.284], [3.193, 4.095, 11.849], [3.988, 9.988, 13.606], [2.827, 8.257, 11.96], [8.201, 5.135, 7.12], [9.337, 1.757, 5.69], [6.716, 5.608, 6.551], [0.237, 1.636, 12.072], [8.079, 3.522, 7.147], [2.84, 0.066, 7.322], [6.01, 0.874, 8.313], [5.615, 6.63, 10.057], [5.057, 2.26, 5.971], [9.622, 5.495, 6.349], [9.39, 0.781, 11.69], [6.622, 1.912, 11.252], [3.342, 8.028, 7.598], [1.396, 0.926, 5.243], [5.08, 5.308, 6.538], [2.678, 9.682, 12.739], [6.572, 6.918, 11.334], [7.493, 1.018, 7.634], [2.333, 0.172, 11.504], [4.22, 4.371, 13.112], [1.676, 6.366, 6.137], [4.025, 4.446, 10.498], [7.624, 9.001, 13.041], [10.39, 3.624, 10.042], [4.261, 6.503, 5.74], [3.709, 9.329, 9.69], [9.894, 5.261, 12.413], [0.707, 5.04, 6.487], [10.334, 8.855, 10.381], [0.707, 1.94, 7.515], [2.773, 2.561, 12.067], [5.08, 1.998, 7.584], [5.952, 1.024, 12.393], [9.044, 4.691, 22.218], [5.626, 10.235, 19.873], [3.545, 10.315, 18.192], [3.792, 2.105, 23.324], [7.292, 2.106, 23.326], [7.203, 8.088, 18.206], [5.541, 6.054, 23.699], [2.006, 8.963, 18.508], [0.189, 2.487, 18.049], [3.711, 7.757, 18.077], [9.143, 4.95, 20.05], [9.114, 8.932, 18.282], [0.288, 8.828, 21.942], [9.045, 3.249, 23.748], [3.792, 8.827, 21.939], [9.114, 7.475, 19.758], [5.605, 2.28, 19.92], [3.796, 6.106, 21.74], [5.411, 4.983, 20.097], [2.566, 0.874, 15.825], [7.286, 8.826, 21.941], [9.037, 9.94, 22.225], [7.29, 6.107, 21.74], [9.038, 0.806, 23.698], [5.471, 4.111, 16.326], [0.276, 6.26, 19.616], [5.54, 9.944, 22.228], [7.296, 3.577, 21.932], [2.041, 3.247, 23.742], [0.236, 1.116, 19.619], [9.069, 9.032, 16.209], [5.612, 3.778, 18.459], [8.145, 0.249, 17.805], [0.292, 6.108, 21.739], [5.545, 4.694, 22.217], [5.541, 0.809, 23.705], [0.289, 7.35, 23.328], [8.978, 2.3, 19.817], [3.79, 7.352, 23.328], [2.443, 3.63, 16.265], [9.036, 8.495, 23.753], [5.446, 7.472, 19.894], [8.997, 3.769, 18.264], [0.372, 7.55, 17.856], [7.261, 6.528, 19.666], [0.29, 2.104, 23.322], [2.04, 6.052, 23.695], [3.794, 3.576, 21.93], [2.04, 0.805, 23.695], [0.288, 0.857, 21.739], [7.722, 1.397, 15.251], [7.365, 1.154, 19.545], [7.287, 7.351, 23.329], [0.347, 10.157, 18.244], [1.839, 3.656, 18.245], [2.04, 9.939, 22.223], [5.358, 8.932, 18.306], [3.741, 6.359, 19.645], [2.04, 10.224, 20.158], [4.142, 2.266, 17.884], [2.012, 4.918, 20.002], [5.433, 10.063, 16.65], [3.798, 0.857, 21.741], [2.04, 8.494, 23.751], [3.836, 1.16, 19.686], [8.986, 10.208, 20.078], [7.288, 0.857, 21.742], [0.292, 3.577, 21.928], [5.537, 8.498, 23.757], [2.044, 4.691, 22.217], [9.041, 6.054, 23.697], [5.543, 3.251, 23.743], [1.973, 7.481, 19.907], [8.696, 10.204, 12.713], [7.142, 3.131, 15.652], [7.182, 2.577, 17.91], [3.706, 4.786, 16.132], [6.777, 3.871, 14.018], [1.094, 7.147, 16.049], [8.715, 0.236, 16.055], [3.737, 4.954, 18.056], [0.274, 6.908, 14.499], [4.213, 0.925, 16.539], [10.322, 0.814, 15.542], [6.653, 9.564, 14.207], [8.606, 3.888, 16.234], [9.82, 6.924, 13.019], [5.119, 1.618, 15.041], [8.342, 7.647, 13.593], [2.092, 2.218, 19.681], [1.713, 8.884, 16.242], [7.261, 5.106, 18.3], [2.656, 6.298, 15.854], [0.297, 4.996, 17.985], [5.488, 0.339, 13.903], [1.254, 10.37, 15.343]]}, "structure_after_r2SCAN": {"cell_angstrom": [10.5, 10.5, 29.0], "elements": "O O Si O O O O O O Si Si O Si Si Si O O O Si O O O Si O O O Si Si O O Si O O O Si O Si O O Si O O O O O Si O Si O Si Si O O Si Si Si O O O O O Si O O O O Si Si O O O O Hf O O Hf Hf O O Hf O O O Hf O O O O O O O O O Hf O O O Hf Hf O O Hf O Hf O O Hf O Hf O Hf O O O Hf O Hf Hf O O O O O Hf Hf O Hf Hf Hf Hf O O O O O O Hf O O O O Hf O O O O Ti O Ti O Ti Ge O O Ti O O O Ge O O O O O O O Ge Ge", "tags": "011110111000001011111011111000010110111000100010011000110110111011010101211221211111222112112222112221111222212121111222221121121111112211222222111111111111111111111111", "positions_angstrom": [[4.499, 5.243, 8.067], [1.724, 2.105, 9.743], [5.791, 4.38, 12.824], [6.61, 8.485, 11.769], [1.247, 8.674, 9.716], [5.368, 9.921, 7.897], [6.123, 5.941, 12.558], [9.872, 10.428, 10.428], [0.017, 6.142, 10.067], [0.792, 3.009, 8.718], [7.914, 2.068, 6.443], [8.447, 5.785, 8.577], [2.76, 0.124, 5.703], [0.438, 2.083, 5.933], [9.042, 6.678, 9.7], [2.792, 8.955, 5.29], [1.708, 4.844, 11.659], [9.206, 8.229, 9.335], [0.215, 4.86, 11.034], [8.043, 6.518, 10.944], [1.294, 9.67, 13.714], [0.823, 3.657, 5.548], [2.676, 8.214, 10.31], [6.052, 1.27, 9.866], [10.294, 8.15, 11.815], [8.174, 1.825, 11.295], [1.652, 1.624, 11.309], [3.788, 9.513, 8.091], [1.086, 4.467, 7.999], [6.609, 2.054, 5.438], [2.963, 7.455, 6.12], [2.994, 6.711, 9.825], [4.731, 3.863, 5.813], [6.165, 3.461, 11.521], [4.262, 5.749, 9.583], [4.02, 1.155, 5.284], [3.128, 4.086, 11.812], [3.908, 9.942, 13.602], [2.761, 8.235, 11.935], [8.201, 5.135, 7.12], [9.337, 1.757, 5.69], [6.716, 5.608, 6.551], [0.183, 1.639, 12.071], [8.079, 3.522, 7.147], [2.84, 0.066, 7.322], [6.01, 0.874, 8.313], [5.558, 6.6, 10.086], [5.057, 2.26, 5.971], [9.622, 5.495, 6.349], [9.331, 0.786, 11.694], [6.557, 1.906, 11.271], [3.342, 8.028, 7.598], [1.396, 0.926, 5.243], [5.08, 5.308, 6.538], [2.593, 9.643, 12.739], [6.529, 6.91, 11.342], [7.493, 1.018, 7.634], [2.262, 0.158, 11.521], [4.142, 4.416, 13.056], [1.676, 6.366, 6.137], [3.942, 4.416, 10.447], [7.552, 9.0, 13.025], [10.341, 3.614, 10.004], [4.261, 6.503, 5.74], [3.688, 9.326, 9.689], [9.818, 5.249, 12.369], [0.707, 5.04, 6.487], [10.298, 8.88, 10.352], [0.707, 1.94, 7.515], [2.726, 2.555, 12.08], [5.08, 1.998, 7.584], [5.866, 1.025, 12.412], [8.772, 4.544, 22.261], [5.36, 10.085, 19.92], [3.306, 10.166, 18.215], [3.521, 1.957, 23.366], [7.021, 1.958, 23.368], [6.948, 7.956, 18.263], [5.27, 5.906, 23.741], [1.759, 8.823, 18.547], [-0.084, 2.33, 18.116], [3.461, 7.603, 18.124], [8.868, 4.817, 20.103], [8.864, 8.784, 18.289], [0.017, 8.68, 21.985], [8.773, 3.102, 23.79], [3.52, 8.679, 21.982], [8.877, 7.335, 19.776], [5.346, 2.137, 19.973], [3.525, 5.958, 21.782], [5.134, 4.839, 20.145], [2.381, 0.77, 15.842], [7.015, 8.678, 21.983], [8.765, 9.792, 22.268], [7.019, 5.96, 21.782], [8.766, 0.658, 23.74], [5.223, 3.987, 16.387], [0.021, 6.122, 19.656], [5.268, 9.796, 22.271], [7.025, 3.429, 21.974], [1.77, 3.099, 23.784], [-0.033, 0.958, 19.664], [8.818, 8.911, 16.232], [5.358, 3.635, 18.513], [7.946, 0.145, 17.832], [0.021, 5.96, 21.781], [5.273, 4.546, 22.259], [5.269, 0.661, 23.747], [0.017, 7.203, 23.371], [8.702, 2.154, 19.886], [3.519, 7.204, 23.371], [2.188, 3.515, 16.33], [8.765, 8.348, 23.795], [5.184, 7.333, 19.947], [8.734, 3.63, 18.34], [0.146, 7.398, 17.855], [7.012, 6.402, 19.716], [0.019, 1.956, 23.365], [1.768, 5.904, 23.737], [3.523, 3.428, 21.972], [1.769, 0.657, 23.738], [0.017, 0.709, 21.781], [7.542, 1.326, 15.303], [7.108, 1.006, 19.583], [7.015, 7.203, 23.372], [0.1, 10.004, 18.292], [1.563, 3.51, 18.304], [1.768, 9.791, 22.266], [5.098, 8.782, 18.357], [3.484, 6.218, 19.701], [1.79, 10.074, 20.191], [3.912, 2.111, 17.926], [1.748, 4.77, 20.05], [5.254, 9.943, 16.714], [3.526, 0.709, 21.784], [1.768, 8.347, 23.794], [3.586, 1.007, 19.724], [8.714, 10.054, 20.109], [7.016, 0.709, 21.784], [0.021, 3.429, 21.97], [5.266, 8.35, 23.8], [1.772, 4.543, 22.259], [8.769, 5.906, 23.739], [5.271, 3.104, 23.786], [1.707, 7.34, 19.947], [8.627, 10.198, 12.701], [6.922, 3.044, 15.717], [6.925, 2.442, 17.952], [3.459, 4.666, 16.221], [6.595, 3.809, 14.077], [0.89, 7.067, 16.05], [8.51, 0.129, 16.089], [3.479, 4.806, 18.12], [0.184, 6.885, 14.441], [4.029, 0.792, 16.571], [10.119, 0.66, 15.525], [6.573, 9.54, 14.196], [8.364, 3.818, 16.313], [9.744, 6.922, 12.954], [4.955, 1.515, 15.092], [8.279, 7.646, 13.554], [1.843, 2.062, 19.71], [1.503, 8.797, 16.269], [6.992, 4.972, 18.367], [2.435, 6.188, 15.906], [0.025, 4.831, 18.059], [5.397, 0.308, 13.909], [1.08, 10.268, 15.334]]}, "run_times": ["melt and quench of 2 cells with the learned potential PET-MAD, 64 runs (168 atoms): 2,103 to 5,665 s each on 4 vCPUs (AMD EPYC, Intel Xeon).", "r²SCAN relaxation, 126 runs (168 atoms): 106 to 608 s each on 16 vCPUs (AMD EPYC, Intel Xeon).", "HSE06 single point, 4 runs (168 atoms): 455 to 755 s each on 16 vCPUs (AMD EPYC)."]}